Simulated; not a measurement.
{"formula": "FeV2Se5", "space_group": "Cmcm", "property": "band gap", "method": {"name": "HSE06, without phonons or spin–orbit coupling", "program": "dft", "known_error": "In our tests HSE06 left no gap in two magnets that are measured to have one of about 1 eV or more."}, "notes": ["The calculation keeps the crystal's symmetry, so it could miss a gap that needs orbitals or charges to order, or atoms to pair.", "The remaining notes are on the crystal's structure and ground state.", "Without a U, r²SCAN+rVV10 can turn an insulating sulfide or selenide with moments into a metal, as r²SCAN did GaV₄S₈ in our tests, though most such metals had no gap in HSE06 either.", "r²SCAN+rVV10 can give a metal moments that are too large, or that the real one lacks, and can choose the wrong order."], "caution": "The crystal's structure or ground state is in some doubt; see the notes after the results.", "structure": {"cell": {"a": 3.387, "b": 12.892, "c": 15.434}, "sites": [["Fe", "4c", 0, 0.1903, 0.25], ["V", "8f", 0, 0.2809, 0.6019], ["Se", "4c", 0, 0.8198, 0.25], ["Se", "8f", 0, 0.0808, 0.1306], ["Se", "8f", 0, 0.3499, 0.0517]], "relaxed_in": "r²SCAN+rVV10", "starting_structure": "a calculated one, made by putting other elements into a structure from the Materials Project or the Crystallography Open Database and relaxing it with the learned potential PET-OMat"}, "values": {"band_gap_eV": 0.0}, "ground_state": {"method": "r²SCAN+rVV10", "program": "dft", "energy_above_hull_meV_per_atom": 59, "band_gap_eV": 0.0, "magnetic_order": "antiferromagnetic", "kind_of_order_is_decided_in_this_method": false}, "notes_on_the_results": {"notes": ["The remaining notes are on the crystal's structure and ground state.", "The magnetic order is undecided, since the lowest states are too close to rank with confidence."]}, "run_times": {"this_property": ["HSE06 single point with band energies, 2 runs (32 atoms, 10 k-points, bands at 13 k-points, spin-polarised): 98 s to 1.9 min each on 32 vCPUs (AMD EPYC).", "PBEsol+U single point, 2 runs (32 atoms, 6 k-points, spin-polarised): 31 to 43 s each on 4 vCPUs.", "PBEsol+U search for the lowest filling of the orbitals (32 atoms, 6 k-points, spin-polarised, light settings): 5.6 min on 16 vCPUs (AMD EPYC).", "Together these used 3.4 vCPU-hours."]}}